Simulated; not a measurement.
{"material": "amorphous SiO₂/largely crystalline HfO₂ with an oxide layer of 50% Ba and 50% Pa", "family": "dipole layers between amorphous silica and largely crystalline hafnia", "design": {"dopant": "Ba", "codopant": "Pa", "share": 50}, "added_cations_1e14_per_cm2": {"Ba": 3.63, "Pa": 3.63}, "method": "Learned potentials made this structure. NEP89 quenched the two films, and PET-MAD relaxed them, and then, with every mass set to 25 u, melted the middle of the stack at 5000 K, held it at 3200 K for 4.5 ps, cooled it to 1400 K in 9 ps and then to 100 K, and relaxed it. r²SCAN at 500 eV (PAW, Γ point, dipole correction) then relaxed it for up to 12 steps, towards 0.12 eV/Å. Atoms tagged 0 stayed where the potentials put them, and those tagged 2 moved as one body. The undoped stacks' and crystalline oxides' values were calculated beforehand in the DFT code, with the same PAW files. A threshold shift is the vacuum step of a blank, which is the same stack with a layer of HfO₂, less this stack's.", "check_against_measurements": "This method missed its check: for six elements, differences between mean shifts were 0.32 V off, where 0.25 was allowed and predicting no change gives 0.44. That supports a large change's direction, and not its size. The other quantities are unchecked. No measured shift was compared for Ba. No measured shift was compared for Pa.", "limits": "There is no silicon channel, gate metal or fixed charge, and the layer was put at the interface by hand. The potentials have no explicit long-range electrostatics. PET-MAD's energies favour large dipoles more than r²SCAN's do, so it probably exaggerates differences between layers. The slab's free faces can set its gap. The melt's height is fixed by an assumed volume for each oxide, which the added thickness mostly repeats.", "note": "This is one small glass. Its step scatters from glass to glass by 0.6 to 1.2 V, depending on the layer, so only the mean of many is a prediction. A state's shares are as the DFT code divides it among the atoms, and another division would give other shares.", "zero_of_the_shifts": "The blank only adds HfO₂ to HfO₂, which should shift nothing, yet its vacuum step lies 0.26 ± 0.05 V from that of the stack with no layer, for an unknown cause. So the zero of these shifts is unsure by about that much, and those from the blank were mostly more negative than the measured ones.", "threshold_shift_of_all_cells_V": {"mean": -0.665, "standard_error": 0.073, "cells": 128, "mean_from_the_stack_with_no_layer": -0.401}, "r2SCAN": {"vacuum_step_hafnia_less_silica_eV": -1.9, "slab_gap_eV": 2.374, "highest_filled_state_shares": {"Si": 0.03, "O": 0.95, "Hf": 0.0, "Ba": 0.02, "Pa": 0.0}, "lowest_empty_state_shares": {"Si": 0.0, "O": 0.12, "Hf": 0.01, "Ba": 0.0, "Pa": 0.87}, "threshold_shift_V": 0.034, "largest_force_left_eV_per_angstrom": 0.158, "dopants": {"Ba": {"effective_coordination_number": 5.08, "oxygen_bond_angstrom": 2.646, "share_of_its_oxygens_on_Si": 0.65, "share_of_its_oxygens_on_Hf": 0.45}, "Pa": {"effective_coordination_number": 5.52, "oxygen_bond_angstrom": 2.169, "share_of_its_oxygens_on_Si": 0.41, "share_of_its_oxygens_on_Hf": 0.55}}, "Si_O_Si_bridges": 39, "oxygens_on_one_Si": 18, "O_O_bonds": 0}, "structure_from_the_learned_potentials": {"cell_angstrom": [10.5, 10.5, 30.0], "elements": "Si O O O O Si O Si O O O O O O O O Si O O O O Si Si O Si Si Si Si O O O O O O O O O Si O O O Si Si O O O Si O Si Si Si Si O O Si O O O O O O O Si Si O O Si Si O Si O O O O O O O Hf O O O O O O Hf Hf Hf Hf Hf Hf Hf O O Hf Hf Hf Hf Hf Hf Hf Hf Hf Hf O O O O O Hf O O O Hf O O Hf O O O O O O O O O O O O O Hf O O Hf O O O O O Hf O O O O O O O Ba O O O Pa O O O Ba Pa O O O Pa O Ba O O Ba Pa", "tags": "0000011001100101111111111000100010000001101111100111010010010100111111102211121211121211122221211111122122122111212211122212221222112222111221121111111111111111111111", "positions_angstrom": [[9.438, 1.567, 7.378], [3.667, 6.087, 7.537], [10.252, 8.343, 5.757], [7.912, 2.169, 7.53], [0.241, 3.894, 8.659], [9.201, 7.669, 15.961], [5.707, 10.193, 15.896], [0.986, 3.529, 7.285], [6.335, 0.138, 7.292], [4.173, 3.511, 10.548], [8.779, 2.367, 12.423], [3.45, 8.221, 9.06], [4.907, 9.695, 5.4], [10.217, 0.464, 11.249], [9.073, 8.654, 8.256], [1.608, 2.083, 10.371], [8.386, 5.056, 14.422], [5.123, 1.262, 11.488], [0.952, 5.337, 10.679], [4.305, 5.624, 15.021], [9.848, 7.091, 17.335], [6.137, 7.592, 10.785], [5.967, 10.402, 11.747], [9.12, 6.47, 14.836], [10.182, 4.988, 9.708], [6.342, 1.71, 7.647], [2.511, 9.424, 8.47], [1.383, 8.343, 5.96], [5.986, 9.364, 18.799], [2.467, 2.821, 7.408], [5.47, 8.047, 7.34], [5.261, 2.635, 6.831], [7.738, 8.257, 16.247], [9.355, 0.16, 6.597], [1.267, 4.969, 6.611], [10.402, 2.577, 6.522], [9.43, 6.233, 8.997], [3.481, 10.419, 5.812], [10.253, 1.352, 8.772], [1.716, 10.142, 9.672], [5.353, 6.701, 9.617], [2.72, 5.62, 6.291], [5.288, 0.562, 14.601], [9.1, 4.138, 10.553], [5.935, 1.953, 9.181], [5.91, 7.027, 12.225], [8.935, 0.772, 12.187], [7.583, 8.795, 6.012], [6.082, 9.27, 6.477], [5.478, 2.581, 10.587], [2.786, 5.536, 14.433], [9.124, 7.731, 9.599], [2.229, 6.995, 5.527], [10.23, 8.135, 10.651], [9.071, 9.065, 6.668], [2.196, 9.582, 5.242], [0.629, 0.802, 15.214], [1.453, 8.596, 7.567], [3.56, 4.339, 5.624], [7.651, 7.714, 10.253], [3.37, 10.364, 7.452], [10.123, 8.924, 15.46], [4.518, 7.212, 8.349], [3.714, 2.834, 6.311], [6.675, 3.428, 11.252], [7.556, 0.196, 11.569], [9.76, 10.495, 15.093], [8.16, 3.726, 11.769], [9.18, 0.006, 13.584], [0.653, 0.858, 9.998], [3.74, 0.963, 14.731], [3.457, 1.497, 5.381], [0.334, 9.767, 22.732], [3.838, 1.993, 22.94], [4.786, 7.16, 17.345], [5.264, 5.334, 19.062], [8.867, 0.696, 20.777], [7.337, 0.521, 24.32], [7.293, 3.636, 19.465], [7.333, 9.767, 22.733], [5.342, 6.181, 21.199], [7.288, 6.992, 19.545], [2.1, 0.333, 20.704], [5.585, 6.928, 24.751], [7.052, 5.227, 20.666], [3.836, 0.519, 24.319], [5.527, 2.384, 19.275], [7.292, 9.831, 20.529], [4.065, 10.157, 20.528], [2.085, 8.358, 23.216], [9.086, 3.111, 23.236], [9.084, 4.485, 24.705], [2.087, 1.671, 24.756], [9.296, 7.565, 19.298], [5.586, 8.358, 23.216], [0.188, 10.116, 20.557], [2.169, 2.049, 15.139], [7.159, 9.934, 17.295], [5.262, 7.464, 19.318], [3.818, 4.815, 20.697], [2.119, 2.076, 19.162], [7.335, 5.778, 24.33], [3.835, 5.778, 24.33], [3.526, 8.51, 19.603], [9.085, 6.927, 24.751], [5.584, 9.732, 24.683], [7.118, 1.324, 18.208], [2.083, 4.485, 24.705], [5.586, 3.11, 23.237], [5.629, 8.746, 21.15], [9.341, 3.323, 21.155], [0.537, 3.602, 19.062], [0.335, 5.777, 24.329], [5.583, 10.06, 13.317], [3.833, 4.518, 22.751], [0.336, 0.521, 24.319], [0.283, 0.991, 19.011], [9.04, 8.616, 21.129], [2.134, 5.895, 20.663], [0.334, 4.519, 22.749], [5.585, 4.486, 24.704], [7.336, 4.52, 22.75], [2.124, 3.25, 21.106], [0.336, 1.996, 22.94], [9.088, 9.73, 24.684], [2.084, 6.927, 24.749], [8.85, 3.316, 17.393], [3.836, 7.241, 22.934], [0.334, 7.241, 22.932], [9.086, 8.357, 23.216], [9.36, 5.806, 20.311], [5.445, 3.457, 21.091], [2.087, 3.11, 23.236], [9.086, 1.67, 24.758], [7.335, 7.241, 22.933], [7.337, 1.996, 22.942], [3.934, 1.03, 19.011], [7.031, 4.907, 15.321], [0.543, 4.732, 20.717], [5.588, 1.67, 24.758], [2.086, 9.732, 24.684], [3.662, 3.523, 19.066], [8.52, 9.426, 18.774], [3.831, 9.766, 22.731], [1.807, 2.59, 13.152], [8.58, 0.572, 16.073], [1.693, 7.697, 11.816], [8.15, 4.957, 12.832], [2.373, 4.126, 15.208], [5.555, 9.179, 10.79], [7.431, 2.764, 16.011], [1.89, 6.798, 14.827], [6.234, 1.884, 14.489], [5.591, 3.181, 17.178], [0.378, 4.721, 16.705], [9.038, 2.317, 19.316], [0.583, 8.525, 19.484], [2.822, 5.342, 12.81], [9.194, 3.724, 14.864], [2.273, 3.679, 11.517], [5.89, 0.835, 20.637], [5.83, 7.548, 14.585], [2.486, 5.781, 17.691], [2.129, 2.277, 17.138], [2.208, 8.327, 17.27], [4.209, 4.973, 17.156]]}, "structure_after_r2SCAN": {"cell_angstrom": [10.5, 10.5, 30.0], "elements": "Si O O O O Si O Si O O O O O O O O Si O O O O Si Si O Si Si Si Si O O O O O O O O O Si O O O Si Si O O O Si O Si Si Si Si O O Si O O O O O O O Si Si O O Si Si O Si O O O O O O O Hf O O O O O O Hf Hf Hf Hf Hf Hf Hf O O Hf Hf Hf Hf Hf Hf Hf Hf Hf Hf O O O O O Hf O O O Hf O O Hf O O O O O O O O O O O O O Hf O O Hf O O O O O Hf O O O O O O O Ba O O O Pa O O O Ba Pa O O O Pa O Ba O O Ba Pa", "tags": "0000011001100101111111111000100010000001101111100111010010010100111111102211121211121211122221211111122122122111212211122212221222112222111221121111111111111111111111", "positions_angstrom": [[9.438, 1.567, 7.378], [3.667, 6.087, 7.537], [10.252, 8.343, 5.757], [7.912, 2.169, 7.53], [0.241, 3.894, 8.659], [9.542, 7.488, 15.963], [6.035, 9.98, 15.985], [0.986, 3.529, 7.285], [6.335, 0.138, 7.292], [4.148, 3.333, 10.658], [8.865, 2.278, 12.362], [3.45, 8.221, 9.06], [4.907, 9.695, 5.4], [10.241, 0.348, 11.206], [9.073, 8.654, 8.256], [1.476, 2.151, 10.518], [8.563, 4.861, 14.492], [5.18, 1.094, 11.513], [0.775, 5.182, 10.858], [4.381, 5.976, 15.124], [10.257, 6.959, 17.322], [6.151, 7.458, 10.768], [6.046, 10.261, 11.793], [9.31, 6.304, 14.828], [10.097, 4.938, 9.716], [6.342, 1.71, 7.647], [2.511, 9.424, 8.47], [1.383, 8.343, 5.96], [6.381, 9.198, 18.922], [2.467, 2.821, 7.408], [5.47, 8.047, 7.34], [5.261, 2.635, 6.831], [8.098, 8.068, 16.35], [9.355, 0.16, 6.597], [1.267, 4.969, 6.611], [10.402, 2.577, 6.522], [9.43, 6.233, 8.997], [3.481, 10.419, 5.812], [10.253, 1.352, 8.772], [1.767, 10.24, 9.629], [5.339, 6.628, 9.593], [2.72, 5.62, 6.291], [5.607, 0.384, 14.716], [8.911, 4.107, 10.451], [5.956, 1.943, 9.201], [6.039, 6.779, 12.176], [9.007, 0.675, 12.174], [7.583, 8.795, 6.012], [6.082, 9.27, 6.477], [5.49, 2.446, 10.65], [2.971, 5.404, 14.565], [9.116, 7.725, 9.588], [2.229, 6.995, 5.527], [10.17, 8.103, 10.699], [9.071, 9.065, 6.668], [2.196, 9.582, 5.242], [0.94, 0.594, 15.137], [1.453, 8.596, 7.567], [3.56, 4.339, 5.624], [7.632, 7.68, 10.199], [3.37, 10.364, 7.452], [10.38, 8.712, 15.256], [4.518, 7.212, 8.349], [3.714, 2.834, 6.311], [6.631, 3.297, 11.416], [7.629, 0.067, 11.599], [10.044, 10.328, 15.036], [8.157, 3.624, 11.771], [9.351, -0.063, 13.576], [0.657, 0.864, 9.994], [4.058, 0.799, 14.835], [3.457, 1.497, 5.381], [0.813, 9.592, 22.817], [4.317, 1.818, 23.025], [5.272, 7.004, 17.468], [5.657, 5.159, 19.133], [9.335, 0.522, 20.852], [7.816, 0.345, 24.405], [7.756, 3.458, 19.49], [7.812, 9.591, 22.818], [5.81, 5.974, 21.284], [7.746, 6.785, 19.651], [2.575, 0.129, 20.77], [6.064, 6.752, 24.836], [7.5, 5.0, 20.752], [4.315, 0.344, 24.404], [5.952, 2.226, 19.308], [7.752, 9.667, 20.632], [4.541, 9.976, 20.596], [2.564, 8.183, 23.301], [9.565, 2.936, 23.321], [9.563, 4.31, 24.79], [2.566, 1.495, 24.841], [9.728, 7.407, 19.335], [6.065, 8.182, 23.301], [0.647, 9.927, 20.648], [2.489, 1.874, 15.194], [7.513, 9.725, 17.376], [5.73, 7.266, 19.469], [4.256, 4.602, 20.758], [2.568, 1.877, 19.208], [7.814, 5.602, 24.415], [4.314, 5.602, 24.415], [3.976, 8.304, 19.745], [9.564, 6.751, 24.836], [6.063, 9.556, 24.768], [7.544, 1.168, 18.204], [2.562, 4.31, 24.79], [6.065, 2.934, 23.322], [6.106, 8.559, 21.247], [9.758, 3.186, 21.232], [0.952, 3.386, 19.165], [0.814, 5.601, 24.414], [5.802, 9.922, 13.394], [4.312, 4.342, 22.836], [0.815, 0.345, 24.404], [0.728, 0.806, 19.133], [9.514, 8.433, 21.195], [2.6, 5.714, 20.724], [0.813, 4.343, 22.834], [6.064, 4.31, 24.789], [7.815, 4.344, 22.835], [2.602, 3.078, 21.184], [0.815, 1.82, 23.025], [9.567, 9.555, 24.769], [2.563, 6.751, 24.834], [9.328, 3.014, 17.439], [4.314, 7.066, 23.019], [0.813, 7.065, 23.017], [9.565, 8.181, 23.301], [9.896, 5.646, 20.296], [5.928, 3.289, 21.147], [2.566, 2.934, 23.321], [9.565, 1.494, 24.843], [7.814, 7.065, 23.018], [7.816, 1.82, 23.026], [4.38, 0.841, 19.065], [7.239, 4.718, 15.435], [1.014, 4.555, 20.805], [6.067, 1.495, 24.843], [2.565, 9.557, 24.769], [4.096, 3.329, 19.097], [8.906, 9.253, 18.843], [4.31, 9.59, 22.816], [2.03, 2.589, 13.305], [8.926, 0.345, 16.109], [1.077, 7.457, 12.459], [8.286, 4.804, 12.903], [2.982, 3.93, 15.364], [5.563, 9.028, 10.9], [7.809, 2.522, 16.154], [1.745, 6.337, 15.014], [6.591, 1.678, 14.628], [6.009, 3.028, 17.266], [0.776, 4.534, 16.777], [9.51, 2.147, 19.405], [1.016, 8.36, 19.524], [2.898, 5.27, 12.932], [9.421, 3.567, 14.93], [2.291, 3.678, 11.612], [6.364, 0.674, 20.682], [6.299, 7.407, 14.452], [2.971, 5.554, 17.755], [2.42, 2.011, 17.193], [2.663, 8.081, 17.457], [4.739, 4.922, 17.147]]}, "run_times": ["melt and quench of 2 cells with the learned potential PET-MAD, 64 runs (166 atoms): 2,533 to 7,048 s each on 4 vCPUs (AMD EPYC, Intel Xeon).", "r²SCAN relaxation, 128 runs (166 atoms): 292 to 1,799 s each on 16 vCPUs (AMD EPYC, Intel Xeon).", "HSE06 single point, 4 runs (166 atoms): 450 to 884 s each on 16 vCPUs (AMD EPYC, Intel Xeon)."]}